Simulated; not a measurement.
{"formula": "HgCd4S5", "space_group": "R3m", "property": "shifts of the vibrations at Γ with pressure", "method": {"name": "harmonic modes at Γ, from force constants by displacements in r²SCAN+rVV10, in cells with 2% less and more volume, with the shape and atoms relaxed", "program": "The DFT code, with our own scripts for the modes and their slopes", "known_error": "In our tests on 14 insulators without moments, half of 62 measured slopes, all under 10 cm⁻¹ per GPa, were met within 0.4, and nine in ten within 1.1."}, "notes": ["A Grüneisen parameter is −d ln ν/d ln V, and a slope is that times the frequency over the bulk modulus, both at zero pressure and 0 K.", "Under 50 cm⁻¹ neither a Grüneisen parameter nor a slope counts as a value, since a small error in the forces can change them much.", "In our tests, two codes' Grüneisen parameters differed by up to 0.15 for lines above 170 cm⁻¹, and mostly by up to 0.4 for those from 90 to 150, and none under 90 was compared. For a line near 90 cm⁻¹ that pressure softens fast, they were −5.9 and −4.4.", "Polar modes are taken at their transverse frequencies.", "The values leave out spin–orbit coupling.", "The remaining notes are on the crystal's structure and ground state.", "Without spin–orbit coupling, a narrow gap in r²SCAN+rVV10 of a compound of Sb, Te, Hg or Tl can be too wide as well as too narrow."], "values": {"highest_mode_slope_cm-1_per_GPa": 6.4, "highest_mode_gruneisen_parameter": 1.35, "least_gruneisen_parameter_of_modes_from_50_cm-1": 0.8, "modes": [{"frequency_cm-1": 20, "symmetry": "E", "allowed_in": "Raman and infrared", "gruneisen_parameter": null, "slope_cm-1_per_GPa": null, "kinetic_energy_and_motion": "Hg 61%, Cd 26%"}, {"frequency_cm-1": 27, "symmetry": "E", "allowed_in": "Raman and infrared", "gruneisen_parameter": null, "slope_cm-1_per_GPa": null, "kinetic_energy_and_motion": "Cd 79%, S 20%"}, {"frequency_cm-1": 33, "symmetry": "E", "allowed_in": "Raman and infrared", "gruneisen_parameter": null, "slope_cm-1_per_GPa": null, "kinetic_energy_and_motion": "Cd 79%, S 18%"}, {"frequency_cm-1": 38, "symmetry": "E", "allowed_in": "Raman and infrared", "gruneisen_parameter": null, "slope_cm-1_per_GPa": null, "kinetic_energy_and_motion": "Cd 83%, S 17%"}, {"frequency_cm-1": 70, "symmetry": "A1", "allowed_in": "Raman and infrared", "gruneisen_parameter": 1.0, "slope_cm-1_per_GPa": 1.1, "kinetic_energy_and_motion": "Hg 52%, Cd 36%"}, {"frequency_cm-1": 83, "symmetry": "A1", "allowed_in": "Raman and infrared", "gruneisen_parameter": 1.0, "slope_cm-1_per_GPa": 1.3, "kinetic_energy_and_motion": "Cd 84%, S 16%"}, {"frequency_cm-1": 115, "symmetry": "A1", "allowed_in": "Raman and infrared", "gruneisen_parameter": 0.9, "slope_cm-1_per_GPa": 1.6, "kinetic_energy_and_motion": "Cd 75%, Hg 18%"}, {"frequency_cm-1": 130, "symmetry": "A1", "allowed_in": "Raman and infrared", "gruneisen_parameter": 0.8, "slope_cm-1_per_GPa": 1.6, "kinetic_energy_and_motion": "Cd 95%"}, {"frequency_cm-1": 196, "symmetry": "E", "allowed_in": "Raman and infrared", "gruneisen_parameter": 2.16, "slope_cm-1_per_GPa": 6.7, "kinetic_energy_and_motion": "S 89%; stretches Hg–S"}, {"frequency_cm-1": 222, "symmetry": "A1", "allowed_in": "Raman and infrared", "gruneisen_parameter": 1.89, "slope_cm-1_per_GPa": 6.6, "kinetic_energy_and_motion": "S 79%, Cd 19%; stretches Cd–S"}, {"frequency_cm-1": 237, "symmetry": "E", "allowed_in": "Raman and infrared", "gruneisen_parameter": 1.83, "slope_cm-1_per_GPa": 6.9, "kinetic_energy_and_motion": "S 79%, Cd 21%; stretches Cd–S"}, {"frequency_cm-1": 242, "symmetry": "E", "allowed_in": "Raman and infrared", "gruneisen_parameter": 1.82, "slope_cm-1_per_GPa": 7.0, "kinetic_energy_and_motion": "S 80%, Cd 20%; stretches Cd–S"}, {"frequency_cm-1": 250, "symmetry": "E", "allowed_in": "Raman and infrared", "gruneisen_parameter": 1.81, "slope_cm-1_per_GPa": 7.2, "kinetic_energy_and_motion": "S 82%, Cd 17%; stretches Cd–S"}, {"frequency_cm-1": 252, "symmetry": "E", "allowed_in": "Raman and infrared", "gruneisen_parameter": 1.81, "slope_cm-1_per_GPa": 7.2, "kinetic_energy_and_motion": "S 83%, Cd 17%; stretches Cd–S"}, {"frequency_cm-1": 285, "symmetry": "A1", "allowed_in": "Raman and infrared", "gruneisen_parameter": 1.27, "slope_cm-1_per_GPa": 5.8, "kinetic_energy_and_motion": "S 88%; stretches Cd–S"}, {"frequency_cm-1": 295, "symmetry": "A1", "allowed_in": "Raman and infrared", "gruneisen_parameter": 1.27, "slope_cm-1_per_GPa": 5.9, "kinetic_energy_and_motion": "S 85%, Cd 15%; stretches Cd–S"}, {"frequency_cm-1": 299, "symmetry": "A1", "allowed_in": "Raman and infrared", "gruneisen_parameter": 1.37, "slope_cm-1_per_GPa": 6.5, "kinetic_energy_and_motion": "S 94%; stretches Cd–S"}, {"frequency_cm-1": 299, "symmetry": "A1", "allowed_in": "Raman and infrared", "gruneisen_parameter": 1.35, "slope_cm-1_per_GPa": 6.4, "kinetic_energy_and_motion": "S 94%; stretches Cd–S"}], "bulk_modulus_GPa": 63, "percent_change_of_axes_for_1_percent_of_volume": {"a": 0.33, "c": 0.34}}, "structure": {"cell": {"a": 4.144, "c": 50.699}, "sites": [["Hg", "3a", 0, 0, 0], ["Cd", "3a", 0, 0, 0.1997], ["Cd", "3a", 0, 0, 0.3999], ["Cd", "3a", 0, 0, 0.5995], ["Cd", "3a", 0, 0, 0.7999], ["S", "3a", 0, 0, 0.0503], ["S", "3a", 0, 0, 0.2497], ["S", "3a", 0, 0, 0.45], ["S", "3a", 0, 0, 0.6494], ["S", "3a", 0, 0, 0.8499]], "relaxed_in": "r²SCAN+rVV10", "starting_structure": "a calculated one from the Alexandria database"}, "ground_state": {"method": "r²SCAN+rVV10", "program": "dft", "energy_above_hull_meV_per_atom": 12, "magnetic_order": "none"}, "notes_on_the_results": {"notes": ["A separate calculation of its harmonic spectrum, by frozen waves, found no imaginary mode at its own wavevectors."]}, "run_times": {"this_property": ["r²SCAN+rVV10 relaxation in a fixed cell, 3 runs (10 atoms, 196 k-points): from 50 s to 71 s (both of those: 4 steps) on 4 vCPUs (Intel Xeon), summing to 3.0 min.", "r²SCAN+rVV10 relaxation in a fixed cell, 2 runs (10 atoms, 196 k-points): 14 s (1 step) and 16 s (2 steps) on 16 vCPUs (Intel Xeon).", "r²SCAN+rVV10 finite-difference Γ-point phonons with their ground state, 4 runs (10 atoms): from 1.9 min (121 k-points) to 3.7 min (361 k-points) on 16 vCPUs (Intel Xeon), summing to 13 min.", "Together these used 3.8 vCPU-hours."]}}